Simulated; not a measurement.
{"formula": "EuAg3P2S8", "space_group": "C2/c", "property": "relaxed structure and formation energy", "method": {"name": "r²SCAN", "program": "dft", "known_error": "On compounds other than oxides and halides in our tests, it missed measured formation enthalpies by 0.06 eV per atom and volumes by 1.6% on average. Its competing phases and elements may have used any of our builds. Put on one zero, their energies agreed within 0.13 meV per atom in nine of ten, but about one magnetic run in fifty ended in another state."}, "notes": ["A learned potential took the relaxation's first steps, and DFT finished it. No distortion of lower symmetry was looked for, except any that an order of spins or orbitals brings, so the crystal may be unstable against one.", "The hull is built from a list of measured and predicted phases of these elements, in the same method. Most of those were relaxed by a learned potential and then loosely by DFT, which in a few left the potential's cell as it was.", "In our tests the cohesive energies of 22 transition metals missed by 0.4 eV per atom on average, and a compound carries its elements' errors in proportion.", "The states at the Fermi level are averaged over about 0.1 eV.", "A label such as Ag1 counts that element's sites, in the structure's order.", "Our list of phases has no other structure of this formula, so none was compared.", "r²SCAN can make the volume of a compound of divalent Eu 5% too small.", "r²SCAN can choose the wrong magnetic order in a metal."], "caution": "Some of these results are doubtful; see the notes after them.", "structure": {"cell": {"a": 16.925, "b": 9.411, "c": 9.568, "beta": 123.32}, "sites": [["Ag", "4e", 0, 0.072, 0.25], ["Ag", "8f", 0.1487, 0.1094, 0.7649], ["Eu", "4e", 0, 0.4637, 0.25], ["P", "8f", 0.0995, 0.2527, 0.0673], ["S", "8f", 0.0407, 0.315, 0.5784], ["S", "8f", 0.1261, 0.0518, 0.0168], ["S", "8f", 0.138, 0.2489, 0.31], ["S", "8f", 0.1725, 0.4013, 0.0282]], "relaxed_in": "r²SCAN", "before_relaxation": {"source": "a guess, made by putting other elements into another crystal's structure, and relaxing or resizing it with learned potentials", "space_group": "C2/c", "cell": {"a": 17.139, "b": 9.422, "c": 9.512, "beta": 123.64}, "sites": [["Ag", "4e", 0, 0.0719, 0.25], ["Ag", "8f", 0.1486, 0.108, 0.7638], ["Eu", "4e", 0, 0.4633, 0.25], ["P", "8f", 0.0998, 0.2534, 0.0688], ["S", "8f", 0.0391, 0.3144, 0.579], ["S", "8f", 0.1262, 0.054, 0.0168], ["S", "8f", 0.1373, 0.2509, 0.3123], ["S", "8f", 0.1719, 0.4007, 0.0297]]}}, "values": {"formation_energy_eV_per_atom": -0.611, "energy_above_hull_meV_per_atom": 2, "cohesive_energy_eV_per_atom": 3.55, "band_gap_eV": 0.0, "states_at_fermi_level_per_eV_per_atom": 0.54, "unenhanced_sommerfeld_coefficient_mJ_per_K2_per_mol_of_atoms": 1.27, "density_g_per_cm3": 4.14, "volume_Å3_per_atom": 22.74, "magnetic_order": "ferromagnetic", "kind_of_order_is_decided_in_this_method": false, "net_moment_μB_per_formula_unit": 6.08, "dimensions_of_bonding": 3, "is_polar": false, "nearest_neighbours_Å": {"P–S": 2.03, "Ag–S": 2.54, "Eu–S": 2.9}, "neighbours": {"Ag1": "4 S (2 at 2.54 and 2 at 2.66 Å) and 2 Ag at 2.98 Å [AgS₄, with angles of 85, 103, 125 and 131°]", "Ag2": "4 S at 2.55 to 2.70 Å and 1 Ag at 2.98 Å [AgS₄, with angles of 89 to 131°]", "Eu": "8 S at 2.90 to 3.15 Å [EuS₈ triangular dodecahedron]", "P": "4 S at 2.03 to 2.07 Å", "S1": "1 P at 2.07 Å, 1 Ag at 2.59 Å (P–S–Ag 112°) and 2 Eu at 2.96 and 3.15 Å", "S2": "1 P at 2.06 Å and 3 Ag (1 at 2.54, 1 at 2.66 and 1 at 2.70 Å)", "S3 and S4": "1 P at 2.03 to 2.04 Å, 1 Ag at 2.55 to 2.66 Å and 1 Eu at 2.90 to 2.95 Å"}, "shortest_distances_of_other_pairs_Å": {"Ag–Eu": 3.69}, "lowest_mixture_of_other_formulas": [{"formula": "Ag3PS4", "space_group": "Pmn2_1", "share_of_atoms": 0.571, "formation_energy_eV_per_atom": -0.266, "structure_is_from": "the Materials Project"}, {"formula": "EuPS3", "space_group": "P2_1/c", "share_of_atoms": 0.357, "formation_energy_eV_per_atom": -1.291, "structure_is_from": "the Materials Project"}, {"formula": "S", "share_of_atoms": 0.071}], "energy_above_that_mixture_meV_per_atom": 2}, "notes_on_the_results": {"notes": ["Through its 4 S, Ag1 shares an edge with 1 Eu, and corners with 4 Ag (Ag–S–Ag 69 to 105°) and 4 P. Through its 4 S, Ag2 shares corners with 4 Ag (Ag–S–Ag 69 to 153°), 3 Eu and 4 P. Through its 8 S, Eu shares edges with 1 Ag, 2 Eu and 4 P, and corners with 6 Ag. Through its 4 S, P shares edges with 2 Eu, and corners with 6 Ag.", "The formation energy is relative to fcc Ag, distorted bcc Eu (antiferromagnetic in r²SCAN), black P (measured enthalpies usually start from red P or else from white P, which lies higher) and orthorhombic S₈.", "The relaxed crystal is itself among the listed phases, one built by analogy with a form of YAg₃P₂S₈.", "The magnetic order is undecided, since the lowest states are too close to rank with confidence.", "Any gap is under 0.05 eV. Its Fermi level lies about 0.2 eV below a gap of about 2.3 eV, with 2 holes between them for every 28 atoms. r²SCAN puts europium's filled 4f states too high, which often closes a gap, and then makes its magnetic order unreliable. In that functional the crystal's electrons nearly fill whole bands, so the real one may well be a semiconductor."]}, "run_times": {"relaxation_and_ground_state": ["The learned potential PET-OMat, first guess at the structure, which DFT may not use (28 atoms): 6 s on 4 vCPUs (AMD EPYC).", "r²SCAN single point, 15 runs (spin-polarised): from 24 s (28 atoms, 16 k-points) to 5.9 min (56 atoms, 108 k-points) on 16 vCPUs, summing to 20 min.", "r²SCAN relaxation (28 atoms, 72 k-points, spin-polarised, 7 steps): 2.8 min on 16 vCPUs (Intel Xeon).", "r²SCAN single point with band energies, 2 runs (28 atoms, 6×6×6 k-mesh, spin-polarised): 2.4 min (bands at 33 k-points) and 3.9 min (bands at 134 k-points) on 16 vCPUs (Intel Xeon).", "Together these used 7.7 vCPU-hours."]}}